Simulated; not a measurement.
{"formula": "FeSc(AsO4)2", "space_group": "I-4m2", "property": "orbital make-up of the electronic states", "method": {"name": "r²SCAN+U (U = 2.5 eV on Fe), with Löwdin's projections of the states", "program": "our DFT code", "known_error": "In our tests on eleven compounds of Cr to Ni, VASP's U, which acts on other orbitals than our DFT code's, gave the d states 1 to 9 points more of the valence edge, in one made the lowest empty state another band's, and moved the d states' centre up by up to 0.4 eV and the anion's p down by up to 0.6 in the five where those were compared, while another choice of orbitals often changes a share by 10 to 60% of itself."}, "notes": ["Our DFT code projects the states on free atoms' orbitals, made orthogonal by Löwdin's method, and our own script averages over energy, so counts and shares are approximate.", "A shell's centre is the mean energy of the middle 80% of its filled states, over all its element's atoms, and its marks are the means around their 10% and 90% points. Its count includes its share of the bonds, so a formally empty shell has one too.", "What a shell has below the lowest energy that is counted, as in the 2s bands of N, O and F, is left out, so its count can be short.", "Energies are from the valence-band top, and states are counted down to −12 eV, or −17 for As 4s. A shell may have gaps between its marks, so its centre is a mean and needn't be a level. Weight in a distant band can pull a mark far out, and the centre too.", "The U lowers the filled states of the shell that it acts on and raises the empty ones, so these figures depend on its size.", "The shares of the highest filled and the lowest empty state are means over any states that are degenerate with them. Those within 0.3 eV can differ, since a flatter band nearby can outweigh that state.", "The rest of the states lies in shells that aren't named, such as most elements' outer s, or in no orbital, as between the atoms. Most metals' empty p shells aren't projected on, so their neighbours' counts and shares take in part of that weight.", "The d shell of Sc is wide enough to take in part of the neighbours' states, so its weight in the filled states can be too high.", "The remaining notes are on the crystal's structure and ground state.", "In our tests on oxides, the gap in r²SCAN with a U missed measured ones by 0.5 eV on average, and was about as often too wide as too narrow.", "r²SCAN+U can choose the wrong magnetic order, or give one to a crystal that really has none."], "values": {"filled_shells": {"Fe 3d": {"electrons_per_atom": 5.6, "centre_eV": -5.85, "lower_mark_eV": -6.9, "upper_mark_eV": -2.0}, "Sc 3d": {"electrons_per_atom": 1.1, "centre_eV": -2.74, "lower_mark_eV": -5.9, "upper_mark_eV": -0.8}, "As 4s": {"electrons_per_atom": 0.5, "centre_eV": -8.33, "lower_mark_eV": -9.0, "upper_mark_eV": -6.0}, "As 4p": {"electrons_per_atom": 1.2, "centre_eV": -4.53, "lower_mark_eV": -5.9, "upper_mark_eV": -2.5}, "O 2p": {"electrons_per_atom": 5.0, "centre_eV": -2.29, "lower_mark_eV": -5.9, "upper_mark_eV": -0.4}}, "shares_within_0.3_eV_of_the_valence_band_top_percent": {"O 2p": 97, "Fe 3d": 1, "the rest": 1}, "shares_within_0.3_eV_of_the_conduction_band_bottom_percent": {"Fe 3d": 86, "O 2p": 10, "Sc 3d": 1, "As 4p": 1, "the rest": 2}, "shares_of_the_highest_filled_state_percent": {"O 2p": 99, "the rest": 1}, "shares_of_the_lowest_empty_state_percent": {"Fe 3d": 90, "O 2p": 6, "As 4p": 2, "Sc 3d": 1, "the rest": 1}}, "structure": {"cell": {"a": 6.626, "c": 6.107}, "sites": [["Fe", "2a", 0, 0, 0], ["Sc", "2c", 0, 0.5, 0.25], ["As", "2b", 0, 0, 0.5], ["As", "2d", 0, 0.5, 0.75], ["O", "8i", 0.1871, 0, 0.6855], ["O", "8i", 0.3095, 0, 0.0656]], "relaxed_in": "r²SCAN+U (U = 2.5 eV on Fe)", "starting_structure": "a calculated one from the Alexandria database"}, "ground_state": {"method": "r²SCAN+U", "program": "our DFT code", "energy_above_hull_meV_per_atom": 54, "magnetic_order": "antiferromagnetic"}, "run_times": {"this_property": ["Our DFT code, r²SCAN+U single point with density of states (24 atoms, 75 k-points, 726-point k-mesh for the density of states, spin-polarised): 2.4 min on 16 vCPUs (AMD EPYC)."]}}